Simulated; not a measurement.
{"series": "infrared bands: dissociative adsorption, as the site's atoms change (reaction: Ge₂H₆(g) → Ge₂H₅* + H*; crystal: Si; face: (001)-2×1; cover of the other sites: H; site: the two atoms of one dimer)", "what_changes": "the site's atoms", "about": "These values are gathered from the members' own records, and the series may have further members that aren't given here. A pair of members is compared in the methods that have both. The methods disagree on it if two put it in opposite orders, each by more than any stated margin, and it's otherwise too close to tell if one is within that margin. Signs are counted likewise. A percentage is null where the mean size is within the margin. Agreement between methods doesn't show that they're right.", "quantities": [{"quantity": "the harmonic wavenumber of the mean M–H stretch of MH₃, after the step, in cm⁻¹", "methods_and_checks": ["Plane-wave PAW DFT on slabs in VASP 6.6.1, with each method's force constants at its own minimum, for the atoms around the named group alone. In the quantity's name, M stands for an added group's central atom, A for one of the face's own atoms other than C, N, O or a chalcogen, and Hal for a halogen. A mean is over r²SCAN+rVV10's modes of that motion, by our code's assignment, whatever their phase or intensity, so neither it nor a highest mode need be where a member's band peaks. The other methods' modes are matched to those. Anharmonicity, which these values lack, lowers a stretch of H by about 4%, or more if it's hydrogen-bonded. Against 31 measured bands of groups on semiconductors, r²SCAN+rVV10's wavenumbers (with anharmonicity for stretches of H, and otherwise harmonic) are a median 0.6% off, or 12 cm⁻¹, with 12 too high. 30 are within 6%, and the worst is 7% off. Of 23 differences of 20 cm⁻¹ or more between like bands, 23 have the right sign, and their median error is 30%. That passed our marks, which were a median of 2.5%, nine in ten within 6%, four signs in five, and differences to 50%."], "members": [{"member": "at the two atoms of one dimer (bare Ge and bare Ge)", "note": "Here it's the mean Ge–H stretch of GeH₃ on Ge.", "r²SCAN+rVV10": 2143.0, "rev-vdW-DF2": 2063.0, "PBEsol": 2073.0}, {"member": "at the two atoms of one dimer (bare Si and bare Ge)", "note": "Here it's the mean Ge–H stretch of GeH₃ on Ge.", "r²SCAN+rVV10": 2139.0, "rev-vdW-DF2": 2063.0, "PBEsol": 2074.0}, {"member": "at the two atoms of one dimer (bare Si and bare Si)", "note": "Here it's the mean Ge–H stretch of GeH₃ on Ge.", "r²SCAN+rVV10": 2141.0, "rev-vdW-DF2": 2062.0, "PBEsol": 2080.0}], "agreement": {"margin": 10.0, "all methods": {"on_each_member's_sign": {"agree": 3, "disagree": 0}, "on_each_pair's_order": {"agree": 0, "disagree": 0, "too_close_to_tell": 3}}, "rev-vdW-DF2 against r²SCAN+rVV10": {"on_each_member's_sign": {"agree": 3, "disagree": 0}, "on_each_pair's_order": {"agree": 0, "disagree": 0, "too_close_to_tell": 3}, "mean_difference": -78.3, "mean_absolute_difference_as_percent_of_the_mean_size": 3.7, "mean_absolute_difference_in_changes_between_members_as_percent_of_their_mean_size": null}, "PBEsol against r²SCAN+rVV10": {"on_each_member's_sign": {"agree": 3, "disagree": 0}, "on_each_pair's_order": {"agree": 0, "disagree": 0, "too_close_to_tell": 3}, "mean_difference": -65.3, "mean_absolute_difference_as_percent_of_the_mean_size": 3.1, "mean_absolute_difference_in_changes_between_members_as_percent_of_their_mean_size": null}}}, {"quantity": "the harmonic wavenumber of the mean M–H stretch of MH₂, after the step, in cm⁻¹", "methods_and_checks": ["Plane-wave PAW DFT on slabs in VASP 6.6.1, with each method's force constants at its own minimum, for the atoms around the named group alone. In the quantity's name, M stands for an added group's central atom, A for one of the face's own atoms other than C, N, O or a chalcogen, and Hal for a halogen. A mean is over r²SCAN+rVV10's modes of that motion, by our code's assignment, whatever their phase or intensity, so neither it nor a highest mode need be where a member's band peaks. The other methods' modes are matched to those. Anharmonicity, which these values lack, lowers a stretch of H by about 4%, or more if it's hydrogen-bonded. Against 31 measured bands of groups on semiconductors, r²SCAN+rVV10's wavenumbers (with anharmonicity for stretches of H, and otherwise harmonic) are a median 0.6% off, or 12 cm⁻¹, with 12 too high. 30 are within 6%, and the worst is 7% off. Of 23 differences of 20 cm⁻¹ or more between like bands, 23 have the right sign, and their median error is 30%. That passed our marks, which were a median of 2.5%, nine in ten within 6%, four signs in five, and differences to 50%."], "members": [{"member": "at the two atoms of one dimer (bare Ge and bare Ge)", "note": "Here it's the mean Ge–H stretch of GeH₂ on two Ge.", "r²SCAN+rVV10": 2113.0, "rev-vdW-DF2": 2025.0, "PBEsol": 2055.0}, {"member": "at the two atoms of one dimer (bare Si and bare Ge)", "note": "Here it's the mean Ge–H stretch of GeH₂ on two Ge.", "r²SCAN+rVV10": 2109.0, "rev-vdW-DF2": 2024.0, "PBEsol": 2053.0}, {"member": "at the two atoms of one dimer (bare Si and bare Si)", "note": "Here it's the mean Ge–H stretch of GeH₂ on Ge and Si.", "r²SCAN+rVV10": 2099.0, "rev-vdW-DF2": 2019.0, "PBEsol": 2042.0}], "agreement": {"margin": 10.0, "all methods": {"on_each_member's_sign": {"agree": 3, "disagree": 0}, "on_each_pair's_order": {"agree": 0, "disagree": 0, "too_close_to_tell": 3}}, "rev-vdW-DF2 against r²SCAN+rVV10": {"on_each_member's_sign": {"agree": 3, "disagree": 0}, "on_each_pair's_order": {"agree": 0, "disagree": 0, "too_close_to_tell": 3}, "mean_difference": -84.3, "mean_absolute_difference_as_percent_of_the_mean_size": 4.0, "mean_absolute_difference_in_changes_between_members_as_percent_of_their_mean_size": null}, "PBEsol against r²SCAN+rVV10": {"on_each_member's_sign": {"agree": 3, "disagree": 0}, "on_each_pair's_order": {"agree": 1, "disagree": 0, "too_close_to_tell": 2}, "mean_difference": -57.0, "mean_absolute_difference_as_percent_of_the_mean_size": 2.7, "mean_absolute_difference_in_changes_between_members_as_percent_of_their_mean_size": null}}}, {"quantity": "the harmonic wavenumber of the mean A–H stretch of AH, after the step, in cm⁻¹", "methods_and_checks": ["Plane-wave PAW DFT on slabs in VASP 6.6.1, with each method's force constants at its own minimum, for the atoms around the named group alone. In the quantity's name, M stands for an added group's central atom, A for one of the face's own atoms other than C, N, O or a chalcogen, and Hal for a halogen. A mean is over r²SCAN+rVV10's modes of that motion, by our code's assignment, whatever their phase or intensity, so neither it nor a highest mode need be where a member's band peaks. The other methods' modes are matched to those. Anharmonicity, which these values lack, lowers a stretch of H by about 4%, or more if it's hydrogen-bonded. Against 31 measured bands of groups on semiconductors, r²SCAN+rVV10's wavenumbers (with anharmonicity for stretches of H, and otherwise harmonic) are a median 0.6% off, or 12 cm⁻¹, with 12 too high. 30 are within 6%, and the worst is 7% off. Of 23 differences of 20 cm⁻¹ or more between like bands, 23 have the right sign, and their median error is 30%. That passed our marks, which were a median of 2.5%, nine in ten within 6%, four signs in five, and differences to 50%."], "members": [{"member": "at the two atoms of one dimer (bare Ge and bare Ge)", "note": "Here it's the mean Ge–H stretch of GeH on Ge and two Si.", "r²SCAN+rVV10": 2069.0, "rev-vdW-DF2": 1976.0, "PBEsol": 2008.0}, {"member": "at the two atoms of one dimer (bare Si and bare Ge)", "note": "Here it's the mean Si–H stretch of SiH on Ge and two Si.", "r²SCAN+rVV10": 2158.0, "rev-vdW-DF2": 2078.0, "PBEsol": 2093.0}, {"member": "at the two atoms of one dimer (bare Si and bare Si)", "note": "Here it's the mean Si–H stretch of SiH on three Si.", "r²SCAN+rVV10": 2156.0, "rev-vdW-DF2": 2078.0, "PBEsol": 2092.0}], "agreement": {"margin": 10.0, "all methods": {"on_each_member's_sign": {"agree": 3, "disagree": 0}, "on_each_pair's_order": {"agree": 2, "disagree": 0, "too_close_to_tell": 1}}, "rev-vdW-DF2 against r²SCAN+rVV10": {"on_each_member's_sign": {"agree": 3, "disagree": 0}, "on_each_pair's_order": {"agree": 2, "disagree": 0, "too_close_to_tell": 1}, "mean_difference": -83.7, "mean_absolute_difference_as_percent_of_the_mean_size": 3.9, "mean_absolute_difference_in_changes_between_members_as_percent_of_their_mean_size": 16.9}, "PBEsol against r²SCAN+rVV10": {"on_each_member's_sign": {"agree": 3, "disagree": 0}, "on_each_pair's_order": {"agree": 2, "disagree": 0, "too_close_to_tell": 1}, "mean_difference": -63.3, "mean_absolute_difference_as_percent_of_the_mean_size": 3.0, "mean_absolute_difference_in_changes_between_members_as_percent_of_their_mean_size": 4.5}}}, {"quantity": "the harmonic wavenumber of the mean umbrella of MH₃, after the step, in cm⁻¹", "methods_and_checks": ["Plane-wave PAW DFT on slabs in VASP 6.6.1, with each method's force constants at its own minimum, for the atoms around the named group alone. In the quantity's name, M stands for an added group's central atom, A for one of the face's own atoms other than C, N, O or a chalcogen, and Hal for a halogen. A mean is over r²SCAN+rVV10's modes of that motion, by our code's assignment, whatever their phase or intensity, so neither it nor a highest mode need be where a member's band peaks. The other methods' modes are matched to those. Anharmonicity, which these values lack, lowers a stretch of H by about 4%, or more if it's hydrogen-bonded. Against 31 measured bands of groups on semiconductors, r²SCAN+rVV10's wavenumbers (with anharmonicity for stretches of H, and otherwise harmonic) are a median 0.6% off, or 12 cm⁻¹, with 12 too high. 30 are within 6%, and the worst is 7% off. Of 23 differences of 20 cm⁻¹ or more between like bands, 23 have the right sign, and their median error is 30%. That passed our marks, which were a median of 2.5%, nine in ten within 6%, four signs in five, and differences to 50%."], "members": [{"member": "at the two atoms of one dimer (bare Ge and bare Ge)", "note": "Here it's the mean umbrella of GeH₃ on Ge.", "r²SCAN+rVV10": 783.0, "rev-vdW-DF2": 758.0, "PBEsol": 746.0}, {"member": "at the two atoms of one dimer (bare Si and bare Ge)", "note": "Here it's the mean umbrella of GeH₃ on Ge.", "r²SCAN+rVV10": 785.0, "rev-vdW-DF2": 758.0, "PBEsol": 745.0}, {"member": "at the two atoms of one dimer (bare Si and bare Si)", "note": "Here it's the mean umbrella of GeH₃ on Ge.", "r²SCAN+rVV10": 787.0, "rev-vdW-DF2": 757.0, "PBEsol": 746.0}], "agreement": {"margin": 10.0, "all methods": {"on_each_member's_sign": {"agree": 3, "disagree": 0}, "on_each_pair's_order": {"agree": 0, "disagree": 0, "too_close_to_tell": 3}}, "rev-vdW-DF2 against r²SCAN+rVV10": {"on_each_member's_sign": {"agree": 3, "disagree": 0}, "on_each_pair's_order": {"agree": 0, "disagree": 0, "too_close_to_tell": 3}, "mean_difference": -27.3, "mean_absolute_difference_as_percent_of_the_mean_size": 3.5, "mean_absolute_difference_in_changes_between_members_as_percent_of_their_mean_size": null}, "PBEsol against r²SCAN+rVV10": {"on_each_member's_sign": {"agree": 3, "disagree": 0}, "on_each_pair's_order": {"agree": 0, "disagree": 0, "too_close_to_tell": 3}, "mean_difference": -39.3, "mean_absolute_difference_as_percent_of_the_mean_size": 5.0, "mean_absolute_difference_in_changes_between_members_as_percent_of_their_mean_size": null}}}, {"quantity": "the harmonic wavenumber of the mean scissor of MH₂, after the step, in cm⁻¹", "methods_and_checks": ["Plane-wave PAW DFT on slabs in VASP 6.6.1, with each method's force constants at its own minimum, for the atoms around the named group alone. In the quantity's name, M stands for an added group's central atom, A for one of the face's own atoms other than C, N, O or a chalcogen, and Hal for a halogen. A mean is over r²SCAN+rVV10's modes of that motion, by our code's assignment, whatever their phase or intensity, so neither it nor a highest mode need be where a member's band peaks. The other methods' modes are matched to those. Anharmonicity, which these values lack, lowers a stretch of H by about 4%, or more if it's hydrogen-bonded. Against 31 measured bands of groups on semiconductors, r²SCAN+rVV10's wavenumbers (with anharmonicity for stretches of H, and otherwise harmonic) are a median 0.6% off, or 12 cm⁻¹, with 12 too high. 30 are within 6%, and the worst is 7% off. Of 23 differences of 20 cm⁻¹ or more between like bands, 23 have the right sign, and their median error is 30%. That passed our marks, which were a median of 2.5%, nine in ten within 6%, four signs in five, and differences to 50%."], "members": [{"member": "at the two atoms of one dimer (bare Ge and bare Ge)", "note": "Here it's the mean scissor of GeH₂ on two Ge.", "r²SCAN+rVV10": 859.0, "rev-vdW-DF2": 828.0, "PBEsol": 822.0}, {"member": "at the two atoms of one dimer (bare Si and bare Ge)", "note": "Here it's the mean scissor of GeH₂ on two Ge.", "r²SCAN+rVV10": 859.0, "rev-vdW-DF2": 828.0, "PBEsol": 822.0}, {"member": "at the two atoms of one dimer (bare Si and bare Si)", "note": "Here it's the mean scissor of GeH₂ on Ge and Si.", "r²SCAN+rVV10": 858.0, "rev-vdW-DF2": 826.0, "PBEsol": 819.0}], "agreement": {"margin": 10.0, "all methods": {"on_each_member's_sign": {"agree": 3, "disagree": 0}, "on_each_pair's_order": {"agree": 0, "disagree": 0, "too_close_to_tell": 3}}, "rev-vdW-DF2 against r²SCAN+rVV10": {"on_each_member's_sign": {"agree": 3, "disagree": 0}, "on_each_pair's_order": {"agree": 0, "disagree": 0, "too_close_to_tell": 3}, "mean_difference": -31.3, "mean_absolute_difference_as_percent_of_the_mean_size": 3.6, "mean_absolute_difference_in_changes_between_members_as_percent_of_their_mean_size": null}, "PBEsol against r²SCAN+rVV10": {"on_each_member's_sign": {"agree": 3, "disagree": 0}, "on_each_pair's_order": {"agree": 0, "disagree": 0, "too_close_to_tell": 3}, "mean_difference": -37.7, "mean_absolute_difference_as_percent_of_the_mean_size": 4.4, "mean_absolute_difference_in_changes_between_members_as_percent_of_their_mean_size": null}}}]}